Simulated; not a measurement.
{"material": "amorphous Y₀.₇Ta₀.₃O₁.₈ on GaN", "family": "amorphous insulators on GaN and silicon carbide", "design": {"channel": "GaN", "host": "Y", "guest": "Ta", "share": 0.3, "nitrogen": 0}, "what": "one periodic stack of amorphous Y₀.₇Ta₀.₃O₁.₈ and GaN(0001), with two interfaces", "formula": "Ga120Ta11Y25H18N120O74", "method": "Quenched from the melt with the learned potential PET-MAD, and partly relaxed in r²SCAN with the channel's inner planes held. The barriers use this stack's line-up, HSE06 edges for the channel, and dielectric-dependent PBE0 edges for the vibrating glass. The channel is two mirrored halves, whose backs are capped with hydrogen and face each other across a gap.", "check_against_measurements": {"summary": "Barriers for holes were compared with 18 photoemission values from three groups, mostly of simple oxides on GaN. A change of insulator within one group's values was 0.63 eV off, against 1.03 eV for predicting no change, but among the metal oxides alone it was hardly better than predicting no change. Barriers for electrons failed the same check (1.6 eV off, no better than no change), and oxynitrides, the interface's own dipole and the other properties are unchecked.", "properties": {"barrier for holes": {"bar": "missed, with an error in a change of 0.63 eV, where 0.5 was allowed and predicting no change gives 1.03", "least_change_taken_as_resolved": "0.65 eV"}}, "failed": {"barrier for electrons": "an error in a change of 1.63 eV, against a bar of 0.50 and 1.60 for predicting no change"}}, "known_limit": "Against 12 measured cases on GaN and SiC, ten of this method's conduction edges were within about 0.8 eV, as often high as low. MgO's was about 3 eV too low, and that of an oxide of Al and Ti 1.5 eV too high. So a change in the barrier for electrons between insulators was no better than predicting none.", "caveats": ["By our own rule, a cell is partly crystallised if its cations' strongest Bragg peak is over half a perfect crystal's. Glassy ones have 0.15 to 0.4 of it, and some lie between.", "The hybrid's gaps of these glasses can miss those of real films by about 2 eV either way. Silica's is 9.9 eV against a measured 8.9 (Afanas'ev and Stesmans, 2000), and MgO's barriers on GaN are 2.3 eV for holes and 0.1 for electrons, against a measured 1.2 and 2.8 (Supardan and colleagues, 2019)."], "quench_ps": 13.8, "partly_crystallised": false, "strongest_bragg_peak_of_the_cations": 0.387, "barriers_ev": {"electrons": 1.76, "holes": 0.96}, "r2scan_gap_at_one_k_point_ev": 2.292, "largest_force_left_ev_angstrom": 0.278, "structure_from_learned_potential": {"lattice_angstrom": [[9.567, 5.524, 0.0], [-9.567, 5.524, 0.0], [0.0, 0.0, 45.753]], "sites_fractional": [["Ga", 0.002, 0.4995, 0.6125], ["Ga", 0.1618, 0.8381, 0.6137], ["Ga", 0.9859, 0.9874, 0.612], ["Ga", 0.1637, 0.3242, 0.6119], ["Ga", 0.3287, 0.6643, 0.6121], ["Ga", 0.3374, 0.1651, 0.6143], ["Ga", 0.4933, 0.4988, 0.6132], ["Ga", 0.6603, 0.8299, 0.6122], ["Ga", 0.5015, 0.0006, 0.6117], ["Ga", 0.6663, 0.3336, 0.6145], ["Ga", 0.8279, 0.6626, 0.6112], ["Ga", 0.8332, 0.1694, 0.6161], ["N", 0.1649, 0.6707, 0.5995], ["N", 0.3337, 0.9998, 0.5988], ["N", 0.1622, 0.1538, 0.5998], ["N", 0.3259, 0.4959, 0.5986], ["N", 0.4967, 0.8302, 0.5985], ["N", 0.4993, 0.3347, 0.6], ["N", 0.6614, 0.6643, 0.5988], ["N", 0.8263, 0.9996, 0.5998], ["N", 0.6688, 0.1693, 0.5996], ["N", 0.8329, 0.4981, 0.5993], ["N", 0.9933, 0.8279, 0.598], ["N", 0.9987, 0.3303, 0.5992], ["Ga", 0.1664, 0.6675, 0.5567], ["Ga", 0.3333, 0.0002, 0.5565], ["Ga", 0.1666, 0.1645, 0.5568], ["Ga", 0.3324, 0.4995, 0.5562], ["Ga", 0.4996, 0.833, 0.5561], ["Ga", 0.5001, 0.3334, 0.557], ["Ga", 0.6657, 0.6663, 0.5562], ["Ga", 0.8324, 0.0008, 0.5567], ["Ga", 0.6679, 0.1677, 0.557], ["Ga", 0.8331, 0.4992, 0.5566], ["Ga", 0.9998, 0.8328, 0.5559], ["Ga", 0.9993, 0.3324, 0.5567], ["N", 0.0, 0.5, 0.5425], ["N", 0.1667, 0.8333, 0.5425], ["N", 0.0, 0.0, 0.5425], ["N", 0.1667, 0.3333, 0.5425], ["N", 0.3333, 0.6667, 0.5425], ["N", 0.3333, 0.1667, 0.5425], ["N", 0.5, 0.5, 0.5425], ["N", 0.6667, 0.8333, 0.5425], ["N", 0.5, 0.0, 0.5425], ["N", 0.6667, 0.3333, 0.5425], ["N", 0.8333, 0.6667, 0.5425], ["N", 0.8333, 0.1667, 0.5425], ["Ga", 0.0, 0.5, 0.4997], ["Ga", 0.1667, 0.8333, 0.4997], ["Ga", 0.0, 0.0, 0.4997], ["Ga", 0.1667, 0.3333, 0.4997], ["Ga", 0.3333, 0.6667, 0.4997], ["Ga", 0.3333, 0.1667, 0.4997], ["Ga", 0.5, 0.5, 0.4997], ["Ga", 0.6667, 0.8333, 0.4997], ["Ga", 0.5, 0.0, 0.4997], ["Ga", 0.6667, 0.3333, 0.4997], ["Ga", 0.8333, 0.6667, 0.4997], ["Ga", 0.8333, 0.1667, 0.4997], ["N", 0.1667, 0.6667, 0.4857], ["N", 0.3333, 1.0, 0.4857], ["N", 0.1667, 0.1667, 0.4857], ["N", 0.3333, 0.5, 0.4857], ["N", 0.5, 0.8333, 0.4857], ["N", 0.5, 0.3333, 0.4857], ["N", 0.6667, 0.6667, 0.4857], ["N", 0.8333, 1.0, 0.4857], ["N", 0.6667, 0.1667, 0.4857], ["N", 0.8333, 0.5, 0.4857], ["N", 0.0, 0.8333, 0.4857], ["N", 1.0, 0.3333, 0.4857], ["Ga", 0.1667, 0.6667, 0.4429], ["Ga", 0.3333, 1.0, 0.4429], ["Ga", 0.1667, 0.1667, 0.4429], ["Ga", 0.3333, 0.5, 0.4429], ["Ga", 0.5, 0.8333, 0.4429], ["Ga", 0.5, 0.3333, 0.4429], ["Ga", 0.6667, 0.6667, 0.4429], ["Ga", 0.8333, 1.0, 0.4429], ["Ga", 0.6667, 0.1667, 0.4429], ["Ga", 0.8333, 0.5, 0.4429], ["Ga", 0.0, 0.8333, 0.4429], ["Ga", 1.0, 0.3333, 0.4429], ["N", 0.0, 0.5, 0.429], ["N", 0.1667, 0.8333, 0.429], ["N", 0.0, 0.0, 0.429], ["N", 0.1667, 0.3333, 0.429], ["N", 0.3333, 0.6667, 0.429], ["N", 0.3333, 0.1667, 0.429], ["N", 0.5, 0.5, 0.429], ["N", 0.6667, 0.8333, 0.429], ["N", 0.5, 0.0, 0.429], ["N", 0.6667, 0.3333, 0.429], ["N", 0.8333, 0.6667, 0.429], ["N", 0.8333, 0.1667, 0.429], ["Ga", 0.0, 0.5, 0.3862], ["Ga", 0.1667, 0.8333, 0.3862], ["Ga", 0.0, 0.0, 0.3862], ["Ga", 0.1667, 0.3333, 0.3862], ["Ga", 0.3333, 0.6667, 0.3862], ["Ga", 0.3333, 0.1667, 0.3862], ["Ga", 0.5, 0.5, 0.3862], ["Ga", 0.6667, 0.8333, 0.3862], ["Ga", 0.5, 0.0, 0.3862], ["Ga", 0.6667, 0.3333, 0.3862], ["Ga", 0.8333, 0.6667, 0.3862], ["Ga", 0.8333, 0.1667, 0.3862], ["N", 0.1667, 0.6667, 0.3722], ["N", 0.3333, 1.0, 0.3722], ["N", 0.1667, 0.1667, 0.3722], ["N", 0.3333, 0.5, 0.3722], ["N", 0.5, 0.8333, 0.3722], ["N", 0.5, 0.3333, 0.3722], ["N", 0.6667, 0.6667, 0.3722], ["N", 0.8333, 1.0, 0.3722], ["N", 0.6667, 0.1667, 0.3722], ["N", 0.8333, 0.5, 0.3722], ["N", 0.0, 0.8333, 0.3722], ["N", 1.0, 0.3333, 0.3722], ["H", 0.3333, 1.0, 0.3499], ["H", 0.1667, 0.1667, 0.3499], ["H", 0.3333, 0.5, 0.3499], ["H", 0.5, 0.8333, 0.3499], ["H", 0.6667, 0.6667, 0.3499], ["H", 0.6667, 0.1667, 0.3499], ["H", 0.8333, 0.5, 0.3499], ["H", 0.0, 0.8333, 0.3499], ["H", 1.0, 0.3333, 0.3499], ["Ga", 0.0041, 0.505, 0.0035], ["Ga", 0.1697, 0.8338, 0.0021], ["Ga", 0.0064, 0.0084, 0.9982], ["Ga", 0.1749, 0.3404, 0.9991], ["Ga", 0.3348, 0.6652, 0.0037], ["Ga", 0.3312, 0.165, 0.9969], ["Ga", 0.5077, 0.5048, 0.9978], ["Ga", 0.6715, 0.836, 0.0074], ["Ga", 0.502, 0.0028, 0.0001], ["Ga", 0.667, 0.3353, 0.998], ["Ga", 0.8445, 0.678, 0.9982], ["Ga", 0.8395, 0.1768, 0.9982], ["N", 0.1703, 0.669, 0.0163], ["N", 0.337, 0.0019, 0.0142], ["N", 0.171, 0.1718, 0.0136], ["N", 0.3425, 0.503, 0.0148], ["N", 0.5044, 0.8375, 0.0146], ["N", 0.5007, 0.3338, 0.0119], ["N", 0.6739, 0.6703, 0.0142], ["N", 0.8371, 0.0074, 0.0127], ["N", 0.6694, 0.1694, 0.0127], ["N", 0.8317, 0.5038, 0.0135], ["N", 0.0071, 0.8426, 0.0143], ["N", 0.0052, 0.3368, 0.0145], ["Ga", 0.1667, 0.6671, 0.0582], ["Ga", 0.3338, 0.0011, 0.0566], ["Ga", 0.1681, 0.1675, 0.056], ["Ga", 0.3344, 0.499, 0.0569], ["Ga", 0.4995, 0.8344, 0.0579], ["Ga", 0.4996, 0.3327, 0.0553], ["Ga", 0.6672, 0.6646, 0.0572], ["Ga", 0.8365, 0.0033, 0.0569], ["Ga", 0.6675, 0.1677, 0.056], ["Ga", 0.8319, 0.5003, 0.0563], ["Ga", 0.0005, 0.8346, 0.0566], ["Ga", 0.0013, 0.3334, 0.0568], ["N", 0.0, 0.5, 0.0708], ["N", 0.1667, 0.8333, 0.0708], ["N", 0.0, 0.0, 0.0708], ["N", 0.1667, 0.3333, 0.0708], ["N", 0.3333, 0.6667, 0.0708], ["N", 0.3333, 0.1667, 0.0708], ["N", 0.5, 0.5, 0.0708], ["N", 0.6667, 0.8333, 0.0708], ["N", 0.5, 0.0, 0.0708], ["N", 0.6667, 0.3333, 0.0708], ["N", 0.8333, 0.6667, 0.0708], ["N", 0.8333, 0.1667, 0.0708], ["Ga", 0.0, 0.5, 0.1135], ["Ga", 0.1667, 0.8333, 0.1135], ["Ga", 0.0, 0.0, 0.1135], ["Ga", 0.1667, 0.3333, 0.1135], ["Ga", 0.3333, 0.6667, 0.1135], ["Ga", 0.3333, 0.1667, 0.1135], ["Ga", 0.5, 0.5, 0.1135], ["Ga", 0.6667, 0.8333, 0.1135], ["Ga", 0.5, 0.0, 0.1135], ["Ga", 0.6667, 0.3333, 0.1135], ["Ga", 0.8333, 0.6667, 0.1135], ["Ga", 0.8333, 0.1667, 0.1135], ["N", 0.1667, 0.6667, 0.1275], ["N", 0.3333, 1.0, 0.1275], ["N", 0.1667, 0.1667, 0.1275], ["N", 0.3333, 0.5, 0.1275], ["N", 0.5, 0.8333, 0.1275], ["N", 0.5, 0.3333, 0.1275], ["N", 0.6667, 0.6667, 0.1275], ["N", 0.8333, 1.0, 0.1275], ["N", 0.6667, 0.1667, 0.1275], ["N", 0.8333, 0.5, 0.1275], ["N", 0.0, 0.8333, 0.1275], ["N", 1.0, 0.3333, 0.1275], ["Ga", 0.1667, 0.6667, 0.1703], ["Ga", 0.3333, 1.0, 0.1703], ["Ga", 0.1667, 0.1667, 0.1703], ["Ga", 0.3333, 0.5, 0.1703], ["Ga", 0.5, 0.8333, 0.1703], ["Ga", 0.5, 0.3333, 0.1703], ["Ga", 0.6667, 0.6667, 0.1703], ["Ga", 0.8333, 1.0, 0.1703], ["Ga", 0.6667, 0.1667, 0.1703], ["Ga", 0.8333, 0.5, 0.1703], ["Ga", 0.0, 0.8333, 0.1703], ["Ga", 1.0, 0.3333, 0.1703], ["N", 0.0, 0.5, 0.1843], ["N", 0.1667, 0.8333, 0.1843], ["N", 0.0, 0.0, 0.1843], ["N", 0.1667, 0.3333, 0.1843], ["N", 0.3333, 0.6667, 0.1843], ["N", 0.3333, 0.1667, 0.1843], ["N", 0.5, 0.5, 0.1843], ["N", 0.6667, 0.8333, 0.1843], ["N", 0.5, 0.0, 0.1843], ["N", 0.6667, 0.3333, 0.1843], ["N", 0.8333, 0.6667, 0.1843], ["N", 0.8333, 0.1667, 0.1843], ["Ga", 0.0, 0.5, 0.2271], ["Ga", 0.1667, 0.8333, 0.2271], ["Ga", 0.0, 0.0, 0.2271], ["Ga", 0.1667, 0.3333, 0.2271], ["Ga", 0.3333, 0.6667, 0.2271], ["Ga", 0.3333, 0.1667, 0.2271], ["Ga", 0.5, 0.5, 0.2271], ["Ga", 0.6667, 0.8333, 0.2271], ["Ga", 0.5, 0.0, 0.2271], ["Ga", 0.6667, 0.3333, 0.2271], ["Ga", 0.8333, 0.6667, 0.2271], ["Ga", 0.8333, 0.1667, 0.2271], ["N", 0.1667, 0.6667, 0.2411], ["N", 0.3333, 1.0, 0.2411], ["N", 0.1667, 0.1667, 0.2411], ["N", 0.3333, 0.5, 0.2411], ["N", 0.5, 0.8333, 0.2411], ["N", 0.5, 0.3333, 0.2411], ["N", 0.6667, 0.6667, 0.2411], ["N", 0.8333, 1.0, 0.2411], ["N", 0.6667, 0.1667, 0.2411], ["N", 0.8333, 0.5, 0.2411], ["N", 0.0, 0.8333, 0.2411], ["N", 1.0, 0.3333, 0.2411], ["H", 0.3333, 1.0, 0.2633], ["H", 0.1667, 0.1667, 0.2633], ["H", 0.3333, 0.5, 0.2633], ["H", 0.5, 0.8333, 0.2633], ["H", 0.6667, 0.6667, 0.2633], ["H", 0.6667, 0.1667, 0.2633], ["H", 0.8333, 0.5, 0.2633], ["H", 0.0, 0.8333, 0.2633], ["H", 1.0, 0.3333, 0.2633], ["O", 0.6168, 0.6483, 0.6991], ["Y", 0.921, 0.073, 0.7417], ["O", 0.3053, 0.0023, 0.7751], ["O", 0.5595, 0.0604, 0.8965], ["O", 0.4093, 0.2282, 0.8892], ["O", 0.6547, 0.8183, 0.6546], ["Y", 0.321, 0.8591, 0.6757], ["O", 0.9845, 0.4291, 0.8234], ["O", 0.5516, 0.6076, 0.901], ["O", 0.171, 0.8085, 0.9616], ["Ta", 0.715, 0.0924, 0.8728], ["O", 0.1605, 0.8732, 0.6529], ["O", 0.8124, 0.662, 0.652], ["Y", 0.1113, 0.0124, 0.7939], ["O", 0.9793, 0.4647, 0.7126], ["O", 0.3199, 0.1298, 0.958], ["O", 0.5675, 0.8031, 0.7663], ["O", 0.7817, 0.1608, 0.7219], ["O", 0.1997, 0.8209, 0.7185], ["Y", 0.6665, 0.0149, 0.6837], ["Y", 0.0421, 0.3468, 0.6797], ["O", 0.4712, 0.7981, 0.7019], ["Y", 0.6861, 0.9455, 0.81], ["Y", 0.7444, 0.3281, 0.821], ["Ta", 0.0297, 0.7707, 0.7367], ["O", 0.4829, 0.0439, 0.7065], ["O", 0.154, 0.1547, 0.839], ["Y", 0.967, 0.4981, 0.8728], ["O", 0.8711, 0.7272, 0.9598], ["O", 0.0094, 0.0339, 0.9587], ["O", 0.8117, 0.9308, 0.7045], ["O", 0.2591, 0.4764, 0.8025], ["O", 0.3495, 0.1722, 0.6552], ["Y", 0.0353, 0.2097, 0.9296], ["O", 0.7694, 0.8082, 0.8343], ["O", 0.8462, 0.0787, 0.8974], ["O", 0.8547, 0.1084, 0.8396], ["O", 0.4668, 0.7401, 0.8214], ["Ta", 0.2664, 0.2514, 0.8758], ["O", 0.1099, 0.0866, 0.8979], ["O", 0.3567, 0.7246, 0.9095], ["O", 0.3373, 0.6811, 0.6529], ["O", 0.4839, 0.9789, 0.9585], ["O", 0.5956, 0.5588, 0.8175], ["Y", 0.3907, 0.3685, 0.8076], ["Ta", 0.3291, 0.8226, 0.941], ["O", 0.4384, 0.3367, 0.7187], ["Y", 0.0674, 0.9078, 0.9321], ["O", 0.8299, 0.4978, 0.9112], ["Ta", 0.7993, 0.6752, 0.8122], ["Y", 0.5472, 0.6545, 0.8565], ["O", 0.0107, 0.4946, 0.6526], ["O", 0.0033, 0.8062, 0.8149], ["O", 0.2837, 0.922, 0.9116], ["Y", 0.7295, 0.6228, 0.9243], ["Y", 0.9278, 0.9721, 0.8681], ["O", 0.9103, 0.0372, 0.7882], ["Y", 0.4773, 0.1599, 0.9275], ["Ta", 0.789, 0.7926, 0.6773], ["O", 0.337, 0.677, 0.9638], ["Y", 0.1226, 0.6746, 0.8117], ["O", 0.8426, 0.1739, 0.6568], ["Ta", 0.8492, 0.3374, 0.7404], ["Ta", 0.4115, 0.6509, 0.7851], ["O", 0.0365, 0.9365, 0.7479], ["Y", 0.4235, 0.8952, 0.7438], ["Y", 0.1436, 0.1018, 0.6718], ["O", 0.0912, 0.1944, 0.7094], ["O", 0.466, 0.5201, 0.652], ["O", 0.2293, 0.3584, 0.9021], ["O", 0.994, 0.5224, 0.9636], ["O", 0.9819, 0.2984, 0.7603], ["O", 0.4995, 0.2453, 0.8111], ["O", 0.6049, 0.0867, 0.8322], ["O", 0.8294, 0.5478, 0.8349], ["O", 0.6732, 0.3216, 0.9562], ["Y", 0.2701, 0.3482, 0.7372], ["O", 0.9431, 0.9447, 0.6532], ["O", 0.5117, 0.9992, 0.6514], ["Y", 0.5184, 0.2412, 0.6886], ["O", 0.7646, 0.3585, 0.7736], ["O", 0.7802, 0.6651, 0.7716], ["O", 0.8609, 0.2212, 0.9583], ["O", 0.88, 0.7014, 0.7079], ["Y", 0.6352, 0.5291, 0.737], ["Y", 0.8566, 0.5158, 0.6781], ["O", 0.9874, 0.3802, 0.911], ["O", 0.6053, 0.8892, 0.8637], ["O", 0.2034, 0.2283, 0.7782], ["O", 0.3744, 0.4169, 0.8527], ["O", 0.4517, 0.5113, 0.7641], ["O", 0.5632, 0.0292, 0.7786], ["O", 0.1624, 0.6752, 0.8587], ["O", 0.7787, 0.2881, 0.8673], ["O", 0.5367, 0.5351, 0.9586], ["O", 0.2882, 0.7117, 0.7736], ["Ta", 0.4372, 0.6259, 0.6805], ["O", 0.678, 0.35, 0.6547], ["Y", 0.3693, 0.5353, 0.9318], ["Y", 0.0423, 0.2747, 0.8075], ["Y", 0.3734, 0.8607, 0.8713], ["O", 0.716, 0.3926, 0.7163], ["O", 0.895, 0.8064, 0.8995], ["O", 0.1505, 0.2806, 0.6509], ["O", 0.1928, 0.3648, 0.96], ["Ta", 0.8684, 0.3894, 0.9393], ["Ta", 0.4447, 0.0561, 0.8045], ["O", 0.2811, 0.4963, 0.7011], ["O", 0.3111, 0.9168, 0.8292], ["O", 0.0209, 0.6592, 0.7664]]}, "structure_after_r2scan": {"lattice_angstrom": [[9.567, 5.524, 0.0], [-9.567, 5.524, 0.0], [0.0, 0.0, 45.753]], "sites_fractional": [["Ga", 0.0026, 0.4986, 0.613], ["Ga", 0.1617, 0.8371, 0.6134], ["Ga", 0.9867, 0.9867, 0.6122], ["Ga", 0.1648, 0.323, 0.6121], ["Ga", 0.3288, 0.6625, 0.6117], ["Ga", 0.3381, 0.1638, 0.6145], ["Ga", 0.4942, 0.4985, 0.6132], ["Ga", 0.6615, 0.8293, 0.6119], ["Ga", 0.5031, 0.0007, 0.6116], ["Ga", 0.6665, 0.3325, 0.6149], ["Ga", 0.829, 0.6619, 0.6115], ["Ga", 0.834, 0.1686, 0.6165], ["N", 0.1649, 0.6695, 0.5994], ["N", 0.3348, 0.9991, 0.5988], ["N", 0.1632, 0.1528, 0.5998], ["N", 0.3265, 0.4945, 0.5984], ["N", 0.4974, 0.8294, 0.5985], ["N", 0.4999, 0.3339, 0.6002], ["N", 0.6626, 0.6637, 0.5988], ["N", 0.8275, 0.9993, 0.5998], ["N", 0.6704, 0.1695, 0.5996], ["N", 0.8332, 0.4972, 0.5995], ["N", 0.9934, 0.8273, 0.5979], ["N", 0.9998, 0.3297, 0.5995], ["Ga", 0.1662, 0.6674, 0.5567], ["Ga", 0.3335, 0.0002, 0.5566], ["Ga", 0.1667, 0.1643, 0.5569], ["Ga", 0.3324, 0.4992, 0.5562], ["Ga", 0.4997, 0.833, 0.5561], ["Ga", 0.5002, 0.3332, 0.5572], ["Ga", 0.666, 0.6662, 0.5563], ["Ga", 0.8326, 0.001, 0.5568], ["Ga", 0.6682, 0.1679, 0.5571], ["Ga", 0.8332, 0.4991, 0.5568], ["Ga", 0.9996, 0.8327, 0.5559], ["Ga", 0.9995, 0.3324, 0.557], ["N", 0.0, 0.5, 0.5425], ["N", 0.1667, 0.8333, 0.5425], ["N", 0.0, 0.0, 0.5425], ["N", 0.1667, 0.3333, 0.5425], ["N", 0.3333, 0.6667, 0.5425], ["N", 0.3333, 0.1667, 0.5425], ["N", 0.5, 0.5, 0.5425], ["N", 0.6667, 0.8333, 0.5425], ["N", 0.5, 0.0, 0.5425], ["N", 0.6667, 0.3333, 0.5425], ["N", 0.8333, 0.6667, 0.5425], ["N", 0.8333, 0.1667, 0.5425], ["Ga", 0.0, 0.5, 0.4997], ["Ga", 0.1667, 0.8333, 0.4997], ["Ga", 0.0, 0.0, 0.4997], ["Ga", 0.1667, 0.3333, 0.4997], ["Ga", 0.3333, 0.6667, 0.4997], ["Ga", 0.3333, 0.1667, 0.4997], ["Ga", 0.5, 0.5, 0.4997], ["Ga", 0.6667, 0.8333, 0.4997], ["Ga", 0.5, 0.0, 0.4997], ["Ga", 0.6667, 0.3333, 0.4997], ["Ga", 0.8333, 0.6667, 0.4997], ["Ga", 0.8333, 0.1667, 0.4997], ["N", 0.1667, 0.6667, 0.4857], ["N", 0.3333, 1.0, 0.4857], ["N", 0.1667, 0.1667, 0.4857], ["N", 0.3333, 0.5, 0.4857], ["N", 0.5, 0.8333, 0.4857], ["N", 0.5, 0.3333, 0.4857], ["N", 0.6667, 0.6667, 0.4857], ["N", 0.8333, 1.0, 0.4857], ["N", 0.6667, 0.1667, 0.4857], ["N", 0.8333, 0.5, 0.4857], ["N", 0.0, 0.8333, 0.4857], ["N", 1.0, 0.3333, 0.4857], ["Ga", 0.1667, 0.6667, 0.4429], ["Ga", 0.3333, 1.0, 0.4429], ["Ga", 0.1667, 0.1667, 0.4429], ["Ga", 0.3333, 0.5, 0.4429], ["Ga", 0.5, 0.8333, 0.4429], ["Ga", 0.5, 0.3333, 0.4429], ["Ga", 0.6667, 0.6667, 0.4429], ["Ga", 0.8333, 1.0, 0.4429], ["Ga", 0.6667, 0.1667, 0.4429], ["Ga", 0.8333, 0.5, 0.4429], ["Ga", 0.0, 0.8333, 0.4429], ["Ga", 1.0, 0.3333, 0.4429], ["N", 0.0, 0.5, 0.429], ["N", 0.1667, 0.8333, 0.429], ["N", 0.0, 0.0, 0.429], ["N", 0.1667, 0.3333, 0.429], ["N", 0.3333, 0.6667, 0.429], ["N", 0.3333, 0.1667, 0.429], ["N", 0.5, 0.5, 0.429], ["N", 0.6667, 0.8333, 0.429], ["N", 0.5, 0.0, 0.429], ["N", 0.6667, 0.3333, 0.429], ["N", 0.8333, 0.6667, 0.429], ["N", 0.8333, 0.1667, 0.429], ["Ga", 0.0, 0.5, 0.3862], ["Ga", 0.1667, 0.8333, 0.3862], ["Ga", 0.0, 0.0, 0.3862], ["Ga", 0.1667, 0.3333, 0.3862], ["Ga", 0.3333, 0.6667, 0.3862], ["Ga", 0.3333, 0.1667, 0.3862], ["Ga", 0.5, 0.5, 0.3862], ["Ga", 0.6667, 0.8333, 0.3862], ["Ga", 0.5, 0.0, 0.3862], ["Ga", 0.6667, 0.3333, 0.3862], ["Ga", 0.8333, 0.6667, 0.3862], ["Ga", 0.8333, 0.1667, 0.3862], ["N", 0.1667, 0.6667, 0.3722], ["N", 0.3333, 1.0, 0.3722], ["N", 0.1667, 0.1667, 0.3722], ["N", 0.3333, 0.5, 0.3722], ["N", 0.5, 0.8333, 0.3722], ["N", 0.5, 0.3333, 0.3722], ["N", 0.6667, 0.6667, 0.3722], ["N", 0.8333, 1.0, 0.3722], ["N", 0.6667, 0.1667, 0.3722], ["N", 0.8333, 0.5, 0.3722], ["N", 0.0, 0.8333, 0.3722], ["N", 1.0, 0.3333, 0.3722], ["H", 0.3333, 1.0, 0.3499], ["H", 0.1667, 0.1667, 0.3499], ["H", 0.3333, 0.5, 0.3499], ["H", 0.5, 0.8333, 0.3499], ["H", 0.6667, 0.6667, 0.3499], ["H", 0.6667, 0.1667, 0.3499], ["H", 0.8333, 0.5, 0.3499], ["H", 0.0, 0.8333, 0.3499], ["H", 1.0, 0.3333, 0.3499], ["Ga", 0.002, 0.5038, 0.003], ["Ga", 0.1679, 0.833, 0.0026], ["Ga", 0.0042, 0.0076, 0.9987], ["Ga", 0.1726, 0.339, 0.9989], ["Ga", 0.3331, 0.6644, 0.0038], ["Ga", 0.3299, 0.1645, 0.997], ["Ga", 0.5053, 0.5039, 0.9979], ["Ga", 0.6695, 0.8351, 0.0071], ["Ga", 0.5001, 0.0019, 0.0001], ["Ga", 0.6648, 0.3341, 0.9978], ["Ga", 0.842, 0.6764, 0.9985], ["Ga", 0.837, 0.1755, 0.9984], ["N", 0.168, 0.6675, 0.0163], ["N", 0.3356, 0.0013, 0.0143], ["N", 0.1697, 0.1711, 0.0137], ["N", 0.3402, 0.5019, 0.0148], ["N", 0.5028, 0.837, 0.0147], ["N", 0.4995, 0.3334, 0.0121], ["N", 0.6721, 0.6696, 0.0143], ["N", 0.8351, 0.0066, 0.0131], ["N", 0.6672, 0.1686, 0.0128], ["N", 0.8302, 0.5024, 0.0134], ["N", 0.0052, 0.8416, 0.0144], ["N", 0.0035, 0.3364, 0.0144], ["Ga", 0.1662, 0.6667, 0.0581], ["Ga", 0.3336, 0.0012, 0.0566], ["Ga", 0.168, 0.1676, 0.0559], ["Ga", 0.3341, 0.4986, 0.0568], ["Ga", 0.4994, 0.8344, 0.0578], ["Ga", 0.4995, 0.3327, 0.0553], ["Ga", 0.667, 0.6646, 0.0571], ["Ga", 0.836, 0.0031, 0.0569], ["Ga", 0.6671, 0.1676, 0.056], ["Ga", 0.8317, 0.5, 0.0562], ["Ga", 0.0003, 0.8346, 0.0566], ["Ga", 0.0013, 0.3335, 0.0566], ["N", 0.0, 0.5, 0.0708], ["N", 0.1667, 0.8333, 0.0708], ["N", 0.0, 0.0, 0.0708], ["N", 0.1667, 0.3333, 0.0708], ["N", 0.3333, 0.6667, 0.0708], ["N", 0.3333, 0.1667, 0.0708], ["N", 0.5, 0.5, 0.0708], ["N", 0.6667, 0.8333, 0.0708], ["N", 0.5, 0.0, 0.0708], ["N", 0.6667, 0.3333, 0.0708], ["N", 0.8333, 0.6667, 0.0708], ["N", 0.8333, 0.1667, 0.0708], ["Ga", 0.0, 0.5, 0.1135], ["Ga", 0.1667, 0.8333, 0.1135], ["Ga", 0.0, 0.0, 0.1135], ["Ga", 0.1667, 0.3333, 0.1135], ["Ga", 0.3333, 0.6667, 0.1135], ["Ga", 0.3333, 0.1667, 0.1135], ["Ga", 0.5, 0.5, 0.1135], ["Ga", 0.6667, 0.8333, 0.1135], ["Ga", 0.5, 0.0, 0.1135], ["Ga", 0.6667, 0.3333, 0.1135], ["Ga", 0.8333, 0.6667, 0.1135], ["Ga", 0.8333, 0.1667, 0.1135], ["N", 0.1667, 0.6667, 0.1275], ["N", 0.3333, 1.0, 0.1275], ["N", 0.1667, 0.1667, 0.1275], ["N", 0.3333, 0.5, 0.1275], ["N", 0.5, 0.8333, 0.1275], ["N", 0.5, 0.3333, 0.1275], ["N", 0.6667, 0.6667, 0.1275], ["N", 0.8333, 1.0, 0.1275], ["N", 0.6667, 0.1667, 0.1275], ["N", 0.8333, 0.5, 0.1275], ["N", 0.0, 0.8333, 0.1275], ["N", 1.0, 0.3333, 0.1275], ["Ga", 0.1667, 0.6667, 0.1703], ["Ga", 0.3333, 1.0, 0.1703], ["Ga", 0.1667, 0.1667, 0.1703], ["Ga", 0.3333, 0.5, 0.1703], ["Ga", 0.5, 0.8333, 0.1703], ["Ga", 0.5, 0.3333, 0.1703], ["Ga", 0.6667, 0.6667, 0.1703], ["Ga", 0.8333, 1.0, 0.1703], ["Ga", 0.6667, 0.1667, 0.1703], ["Ga", 0.8333, 0.5, 0.1703], ["Ga", 0.0, 0.8333, 0.1703], ["Ga", 1.0, 0.3333, 0.1703], ["N", 0.0, 0.5, 0.1843], ["N", 0.1667, 0.8333, 0.1843], ["N", 0.0, 0.0, 0.1843], ["N", 0.1667, 0.3333, 0.1843], ["N", 0.3333, 0.6667, 0.1843], ["N", 0.3333, 0.1667, 0.1843], ["N", 0.5, 0.5, 0.1843], ["N", 0.6667, 0.8333, 0.1843], ["N", 0.5, 0.0, 0.1843], ["N", 0.6667, 0.3333, 0.1843], ["N", 0.8333, 0.6667, 0.1843], ["N", 0.8333, 0.1667, 0.1843], ["Ga", 0.0, 0.5, 0.2271], ["Ga", 0.1667, 0.8333, 0.2271], ["Ga", 0.0, 0.0, 0.2271], ["Ga", 0.1667, 0.3333, 0.2271], ["Ga", 0.3333, 0.6667, 0.2271], ["Ga", 0.3333, 0.1667, 0.2271], ["Ga", 0.5, 0.5, 0.2271], ["Ga", 0.6667, 0.8333, 0.2271], ["Ga", 0.5, 0.0, 0.2271], ["Ga", 0.6667, 0.3333, 0.2271], ["Ga", 0.8333, 0.6667, 0.2271], ["Ga", 0.8333, 0.1667, 0.2271], ["N", 0.1667, 0.6667, 0.2411], ["N", 0.3333, 1.0, 0.2411], ["N", 0.1667, 0.1667, 0.2411], ["N", 0.3333, 0.5, 0.2411], ["N", 0.5, 0.8333, 0.2411], ["N", 0.5, 0.3333, 0.2411], ["N", 0.6667, 0.6667, 0.2411], ["N", 0.8333, 1.0, 0.2411], ["N", 0.6667, 0.1667, 0.2411], ["N", 0.8333, 0.5, 0.2411], ["N", 0.0, 0.8333, 0.2411], ["N", 1.0, 0.3333, 0.2411], ["H", 0.3333, 1.0, 0.2633], ["H", 0.1667, 0.1667, 0.2633], ["H", 0.3333, 0.5, 0.2633], ["H", 0.5, 0.8333, 0.2633], ["H", 0.6667, 0.6667, 0.2633], ["H", 0.6667, 0.1667, 0.2633], ["H", 0.8333, 0.5, 0.2633], ["H", 0.0, 0.8333, 0.2633], ["H", 1.0, 0.3333, 0.2633], ["O", 0.6164, 0.6469, 0.6985], ["Y", 0.9252, 0.0693, 0.7419], ["O", 0.3128, 0.9897, 0.773], ["O", 0.5466, 0.0472, 0.8958], ["O", 0.4087, 0.2372, 0.8901], ["O", 0.6583, 0.8189, 0.6539], ["Y", 0.3222, 0.859, 0.6743], ["O", 0.976, 0.4011, 0.8261], ["O", 0.5474, 0.6038, 0.9014], ["O", 0.1675, 0.8064, 0.9623], ["Ta", 0.7044, 0.083, 0.8722], ["O", 0.1594, 0.8725, 0.6524], ["O", 0.8156, 0.66, 0.6522], ["Y", 0.1286, 0.0033, 0.7934], ["O", 0.9715, 0.4503, 0.7129], ["O", 0.3192, 0.1309, 0.9581], ["O", 0.4758, 0.7184, 0.7484], ["O", 0.773, 0.1485, 0.7239], ["O", 0.193, 0.8015, 0.7174], ["Y", 0.6653, 0.0124, 0.684], ["Y", 0.0446, 0.3465, 0.6799], ["O", 0.4742, 0.8021, 0.6971], ["Y", 0.695, 0.9408, 0.8112], ["Y", 0.7197, 0.3322, 0.8232], ["Ta", 0.026, 0.7589, 0.7359], ["O", 0.4739, 0.0359, 0.7068], ["O", 0.1531, 0.1487, 0.8397], ["Y", 0.9703, 0.4821, 0.8719], ["O", 0.8673, 0.7215, 0.9601], ["O", 0.004, 0.0299, 0.9592], ["O", 0.8154, 0.9274, 0.7049], ["O", 0.2401, 0.4567, 0.798], ["O", 0.3492, 0.168, 0.6553], ["Y", 0.028, 0.2042, 0.9299], ["O", 0.7719, 0.7948, 0.8372], ["O", 0.8293, 0.0643, 0.8981], ["O", 0.8522, 0.091, 0.8422], ["O", 0.5178, 0.7137, 0.8126], ["Ta", 0.2612, 0.2514, 0.8758], ["O", 0.1071, 0.0862, 0.8989], ["O", 0.3421, 0.7161, 0.9101], ["O", 0.331, 0.6725, 0.6522], ["O", 0.4797, 0.9776, 0.9587], ["O", 0.621, 0.5127, 0.8262], ["Y", 0.392, 0.357, 0.8076], ["Ta", 0.3242, 0.8201, 0.9415], ["O", 0.4369, 0.3375, 0.7178], ["Y", 0.0619, 0.9032, 0.9329], ["O", 0.8295, 0.4944, 0.911], ["Ta", 0.8059, 0.6703, 0.814], ["Y", 0.5494, 0.6395, 0.8565], ["O", 0.0084, 0.4921, 0.653], ["O", 0.0074, 0.7968, 0.8126], ["O", 0.2754, 0.9181, 0.9121], ["Y", 0.7249, 0.6161, 0.9248], ["Y", 0.9272, 0.9678, 0.8693], ["O", 0.9039, 0.0252, 0.7884], ["Y", 0.4714, 0.1552, 0.9269], ["Ta", 0.7872, 0.7898, 0.6769], ["O", 0.3374, 0.6772, 0.9641], ["Y", 0.0895, 0.6309, 0.8107], ["O", 0.8434, 0.1732, 0.6572], ["Ta", 0.8424, 0.3265, 0.7416], ["Ta", 0.3911, 0.6297, 0.7828], ["O", 0.0387, 0.9252, 0.7487], ["Y", 0.4044, 0.873, 0.7424], ["Y", 0.1442, 0.0999, 0.6722], ["O", 0.0935, 0.1916, 0.7099], ["O", 0.4666, 0.5189, 0.6518], ["O", 0.2199, 0.3576, 0.9014], ["O", 0.9912, 0.5177, 0.9631], ["O", 0.9798, 0.2892, 0.7603], ["O", 0.49, 0.2261, 0.8074], ["O", 0.6213, 0.0937, 0.8291], ["O", 0.8696, 0.555, 0.834], ["O", 0.6681, 0.3186, 0.9561], ["Y", 0.2696, 0.3443, 0.7379], ["O", 0.9444, 0.944, 0.6532], ["O", 0.5148, 0.0032, 0.6512], ["Y", 0.5156, 0.2361, 0.6892], ["O", 0.7609, 0.3422, 0.7761], ["O", 0.7623, 0.6606, 0.7747], ["O", 0.8547, 0.2162, 0.9588], ["O", 0.8764, 0.6951, 0.7082], ["Y", 0.63, 0.5264, 0.7371], ["Y", 0.8526, 0.5085, 0.6788], ["O", 0.9802, 0.3688, 0.9114], ["O", 0.5806, 0.8765, 0.8597], ["O", 0.203, 0.2137, 0.778], ["O", 0.3641, 0.4165, 0.8515], ["O", 0.4543, 0.4862, 0.768], ["O", 0.5533, 0.9754, 0.7793], ["O", 0.165, 0.6612, 0.8561], ["O", 0.7647, 0.2775, 0.8687], ["O", 0.5319, 0.5342, 0.9587], ["O", 0.285, 0.7219, 0.7835], ["Ta", 0.4346, 0.6227, 0.6803], ["O", 0.6753, 0.3467, 0.6551], ["Y", 0.3634, 0.5322, 0.9316], ["Y", 0.0328, 0.255, 0.8074], ["Y", 0.3573, 0.8497, 0.8716], ["O", 0.7122, 0.3865, 0.7181], ["O", 0.8903, 0.8027, 0.901], ["O", 0.1512, 0.2784, 0.6511], ["O", 0.1885, 0.3606, 0.9598], ["Ta", 0.8634, 0.3849, 0.9391], ["Ta", 0.4496, 0.0391, 0.803], ["O", 0.28, 0.493, 0.7015], ["O", 0.3201, 0.9403, 0.8316], ["O", 0.0008, 0.6329, 0.764]]}, "definitions": "The barrier for holes is the channel's valence edge less the insulator's, and that for electrons is the insulator's conduction edge less the channel's. By our own rule, the glass's valence edge passes over one filled level for every 20 anions, which in oxides usually puts it 0.2 to 0.7 eV under the highest, and with nitrogen can put it further. Its conduction edge passes over up to as many empty levels that are spread over fewer than ten atoms.", "run_times": ["r²SCAN and HSE06 on the channel's crystal (4 atoms): 11 s on 16 vCPUs (Intel Xeon).", "melt, quench and vibrations of the glass with PET-MAD, 6 runs (101 atoms): 1,270 to 1,423 s each on 4 vCPUs (AMD EPYC).", "r²SCAN relaxation of the glass in the DFT code, 6 runs (101 atoms): 115 to 1,038 s each on 16 vCPUs (AMD EPYC, Intel Xeon).", "levels of the glass in the DFT code, once with HSE06 and twice with dielectric-dependent PBE0, 6 runs (101 atoms): 307 to 433 s each on 16 vCPUs (Intel Xeon).", "melt and quench of the insulator on the channel with PET-MAD, 10 runs (278 atoms): 794 to 2,081 s each on 16 vCPUs (AMD EPYC, Intel Xeon).", "r²SCAN relaxation of the stack in the DFT code, 10 runs (368 atoms): 452 to 675 s each on 16 vCPUs (AMD EPYC, Intel Xeon)."]}